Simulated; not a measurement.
{"formula": "Y5SbSe4", "space_group": "Immm", "property": "electric field gradients and quadrupole couplings", "method": {"name": "r²SCAN+rVV10", "program": "dft", "known_error": "In our tests on 74 crystals, 83 quadrupole couplings of various elements lay typically 10% from the measured ones, and within 25% four times in five, though small ones can be far off."}, "notes": ["The gradients are for atoms at rest. Vzz is the tensor's principal value of largest size. A coupling is the size of eQVzz/h, for the isotope's tabulated quadrupole moment Q (Stone, IAEA, INDC(NDS)-0833, 2021). A site's number counts its element's sites in the structure's order.", "Spin–orbit coupling is left out, which can move the gradients at and beside Sb. In our tests it moved some heavy elements' by next to nothing, and Bi's in Bi₂Se₃ by over half."], "caution": "Some of these results are doubtful; see the notes after them.", "structure": {"cell": {"a": 4.132, "b": 5.846, "c": 20.55}, "sites": [["Y", "2a", 0, 0, 0], ["Y", "4i", 0, 0, 0.1996], ["Y", "4i", 0, 0, 0.394], ["Sb", "2d", 0.5, 0, 0.5], ["Se", "4j", 0.5, 0, 0.1009], ["Se", "4j", 0.5, 0, 0.2969]], "relaxed_in": "r²SCAN+rVV10", "starting_structure": "a calculated one from the Alexandria database"}, "values": {"sites": {"Y1": {"Vzz_1e21_V_per_m2": -7.6, "asymmetry": 0.02}, "Y2": {"Vzz_1e21_V_per_m2": 1.6, "asymmetry": 0.35}, "Y3": {"Vzz_1e21_V_per_m2": 2.97, "asymmetry": 0.06}, "Sb": {"Vzz_1e21_V_per_m2": -2.34, "asymmetry": 0.91, "Vzz_axis": "along b (towards a neighbouring Y)", "isotope": "121Sb", "quadrupole_coupling_size_MHz": 30.8, "highest_NQR_line_MHz": 8.26}, "Se1": {"Vzz_1e21_V_per_m2": 0.3, "asymmetry": 0.13}, "Se2": {"Vzz_1e21_V_per_m2": -1.76, "asymmetry": 0.79}}}, "ground_state": {"method": "r²SCAN+rVV10", "program": "dft", "energy_above_hull_meV_per_atom": 11, "magnetic_order": "none"}, "notes_on_the_results": {"notes": ["At Sb, a coarser mesh of k-points changes the gradient by 17%.", "By Löwdin's projections, Sb's p orbital along the axis of Vzz holds 1.34 electrons, and the two across it 1.33 each on average. These counts move charge from anions to cations, so they compare only between sites with like neighbours, and to about 0.03 electron. In our tests an imbalance of under 0.2 electron followed the gradient poorly.", "At Y1, Y2, Y3, Se1 and Se2, a coarser mesh of k-points may change the gradient by up to a quarter, or by 0.04 × 10²¹ V/m² where it is small.", "Where the asymmetry is near 1, Vzz's sign and axis say little."]}, "run_times": {"this_property": ["r²SCAN+rVV10 single point with electric field gradients, 2 runs (10 atoms): 19 s (768 k-points) and 28 s (1,620 k-points) on 16 vCPUs (AMD EPYC).", "r²SCAN+rVV10 single point (10 atoms, 392 k-points): 17 s on 16 vCPUs (AMD EPYC).", "Together these used 17 vCPU-minutes."]}}